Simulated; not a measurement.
{"formula": "CaMnFeC2", "space_group": "I-4m2", "property": "optical response and colour of a metal", "method": {"name": "r²SCAN", "program": "dft", "known_error": "In our tests on 21 metals, its reflectance near 633 nm missed the measured one by 4 percentage points in the median, but by 19 to 28 in copper, TiN and AuAl₂, and in an earlier test by 38 in VN."}, "notes": ["The spectrum is that of independent particles, without local fields or spin–orbit coupling. The free electrons' damping isn't calculated, but taken as 0.1 eV. The transitions between bands are smeared by 0.1 eV, and their lifetimes, which would smooth peaks and dips, are left out.", "A reflectance is a flat surface's at normal incidence, and the colour is that of its mirror reflection in daylight. They and ε are means over polarisations. The film is free-standing and has that mean ε, and the sunlight is AM1.5G. The sphere is far smaller than the wavelength, and a value for a range is a mean over photon energy.", "These are the figures of the magnetic order that is given, and can change much with that order. The plasma energy and colour can be far off if the moments are false.", "The lowest plasmon is taken as the first energy at which ε₁ rises through zero with an ε₂ under 2, or under 5 if that zero is sharp. The strongest peak of energy loss can lie far higher. Over 8 eV ε₁ often grazes zero, so the plasmon can be many eV wide, and another zero could have counted. Its energy hasn't been tested against measurement.", "The remaining notes are on the crystal's structure and ground state.", "r²SCAN puts the magnetic metals Cr, Fe and Co too low in energy beside many of their compounds, so one that has been made can seem unstable, most of all where that element is among its competing phases.", "r²SCAN can give a metal moments that are too large, or that the real one lacks, and can choose the wrong order."], "caution": "The crystal's structure or ground state is in some doubt; see the notes after the results.", "structure": {"cell": {"a": 3.422, "c": 10.264}, "sites": [["Ca", "2a", 0, 0, 0], ["Mn", "2c", 0, 0.5, 0.25], ["Fe", "2d", 0, 0.5, 0.75], ["C", "4e", 0, 0, 0.3402]], "relaxed_in": "r²SCAN", "starting_structure": "a calculated one from the Alexandria database"}, "values": {"unscreened_plasma_energy_of_free_electrons_eV": 3.75, "least_unscreened_plasma_energy_over_polarisations_eV": 2.77, "polarisation_of_plasmon_and_onset": "across c", "lowest_plasmon_eV": 12.16, "interband_onset_eV": null, "reflectance_percent": {"450 nm": 35, "550 nm": 35, "633 nm": 41, "650 nm": 42}, "permittivity_at_633_nm": {"ε1": 0.82, "ε2": 10}, "interband_ε2": {"0.5 eV": 39, "0.75 eV": 20, "1 eV": 14, "1.25 eV": 16, "1.5 eV": 13, "2 eV": 9.7, "3 eV": 9.7, "5 eV": 8.6}, "colour_CIELAB": {"L*": 67, "a*": 4, "b*": 1, "C*": 4}, "sunlight_absorbed_by_an_opaque_piece_percent": 54, "daylight_through_a_10_nm_film_percent": 43, "width_of_hyperbolic_range_eV": 0.0, "absorption_of_a_small_sphere_in_water_um2_per_um3": {"400 to 700 nm": 18, "700 to 1350 nm": 9.5}, "mean_interband_ε2_from_800_to_2500_nm": 19}, "ground_state": {"method": "r²SCAN", "program": "dft", "energy_above_hull_meV_per_atom": 148, "magnetic_order": "ferromagnetic", "kind_of_order_is_decided_in_this_method": false}, "notes_on_the_results": {"notes": ["The free electrons' plasma energy is 3.75 eV (4.2 across c and 2.8 along c). The plasmon is given for light polarised across c, where the crystal conducts best. That polarisation's ε₁ first rises through zero at 1.11 eV, but with an ε₂ of 18 that is too damped to count as a plasmon. The lowest zero that is sharp, or has little loss, is the plasmon at 12.16 eV.", "Up to 8 eV, the mean ε₂ of the transitions between bands has a local peak of 9.4 at 4.7 eV. For light polarised across c, the ε₂ of the transitions between bands is already over 1 at 0.3 eV, the lowest energy that is looked at, so no onset is given. A clear window, in which it stays under 1 just above the plasmon, is looked for only where the plasmon lies under 5 eV.", "At 633 nm, by axis, ε is −0.97 + 12i across c and 4.4 + 6.1i along c. Depending on the polarisation, it reflects 47% across c and 27% along c, a contrast of 20 points.", "Between 0.5 and 5 eV, a small sphere of it in water absorbs with its most prominent peak at 3.48 eV, where its cross-section for each volume is 30 μm² per μm³ and ε is 0.64 + 8.4i for the polarisation that absorbs most. By 5 eV that cross-section has risen further, to 37. The sphere's plasmon needs ε₁ near −3.5 and a small ε₂.", "From 4.80 eV to 7.22 eV, ε₁ is negative for one polarisation and positive for another, and that is the widest of several such stretches. But to count as hyperbolic it has to be larger in size than ε₂ in both, and no such range is 0.05 eV wide. Within that stretch it comes nearest at 6.28 eV, where ε is −2.6 + 5.7i across c and 5.7 + 8.1i along c.", "The remaining notes are on the crystal's structure and ground state.", "The magnetic order is undecided, since the lowest states are too close to rank with confidence."]}, "run_times": {"this_property": ["r²SCAN single point with independent-particle optics (5 atoms, 1,600 k-points, 36 empty bands, k·p interpolation between the k-points, spin-polarised): 9.9 min on 4 vCPUs (AMD EPYC)."]}}